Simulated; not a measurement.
{"formula": "CsK2AlF6", "space_group": "P2_1/c", "property": "effective masses", "method": {"name": "r²SCAN without spin–orbit coupling or phonons, as the bare bands' conductivity masses, averaged over each edge's carriers at 300 K", "program": "The DFT code and BoltzTraP2 26.3.1", "known_error": "We have no test on bands as narrow as its holes', whose masses depend strongly on the functional, and whose real carriers often hop as small polarons, while in our tests the electrons' masses of 12 semiconductors were 8% off HSE06's."}, "notes": ["A carrier's mass is the harmonic mean over directions.", "The distance to the next band is the least at one k-point, among the states within 0.1 eV of the edge.", "A density-of-states mass gives the effective density of states at 300 K, and can lie under the conductivity mass where a band isn't parabolic.", "Values are capped at 50 mₑ. A heavier mass is only rough, and the interpolation's noise can make it far too light.", "Coordinates of k are in the reciprocal axes of the conventional cell.", "The remaining notes are on the crystal's structure and ground state.", "The gap of a halide in r²SCAN is typically 25 to 35% too narrow, by our tests."], "structure": {"cell": {"a": 6.111, "b": 6.649, "c": 10.4, "beta": 125}, "sites": [["Cs", "2a", 0, 0, 0], ["K", "4e", 0.2227, 0.0187, 0.729], ["Al", "2d", 0.5, 0, 0.5], ["F", "4e", 0.2398, 0.1478, 0.488], ["F", "4e", 0.2479, 0.6886, 0.8721], ["F", "4e", 0.4449, 0.1305, 0.3295]], "relaxed_in": "r²SCAN", "starting_structure": "a calculated one from the Alexandria database"}, "values": {"electron_mass_mₑ": 0.58, "electron_masses_by_direction_mₑ": {"at 2° from a": 0.49, "at 2° from the normal to the ab plane": 0.61, "along b": 0.67}, "electron_density_of_states_mass_mₑ": 0.58, "effective_density_of_conduction_states_at_300_K_per_cm3": 1.1e+19, "conduction_bottom_at": "Γ", "distance_to_the_next_conduction_band_eV": 0.86, "hole_mass_mₑ": 33, "hole_masses_by_direction_mₑ": {"at 2° from the normal to the ab plane": 15, "along b": "over 50", "at 2° from a": "over 50"}, "hole_density_of_states_mass_mₑ": 24, "effective_density_of_valence_states_at_300_K_per_cm3": 2.9e+21, "valence_top_at": "zone-boundary point k = (0.5, 0, 0)", "distance_to_the_next_valence_band_eV": 0.0}, "ground_state": {"method": "r²SCAN", "program": "dft", "energy_above_hull_meV_per_atom": 50, "magnetic_order": "none"}, "notes_on_the_results": {"notes": ["Holes, whose edge lies at the zone-boundary point k = (0.5, 0, 0): 14.7 mₑ at 2° from the normal to the ab plane, 80 along b and 100 at 2° from a, with a harmonic mean of 33.3. Their density-of-states mass, with all bands and valleys, is 23.7 mₑ. At the edge's own wavevector, the next band lies 0.03 eV lower. Among the states within 0.1 eV of the edge, that vertical distance falls to zero."]}, "run_times": {"this_property": ["r²SCAN single point with band energies, 5 runs (20 atoms, 36 k-points): from 11 s (bands at 53 k-points) to 54 s (bands at 320 k-points) on 16 vCPUs (Intel Xeon), summing to 2.5 min.", "BoltzTraP2, band interpolation and Boltzmann transport (20 atoms, 11 bands, 428 irreducible k-points): 5 s on 4 vCPUs (AMD EPYC).", "Together these used 40 vCPU-minutes."]}}